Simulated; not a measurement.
{"formula": "Cs2SiOS2", "space_group": "P-1", "property": "relaxed structure and formation energy", "method": {"name": "r²SCAN+rVV10", "program": "dft"}, "notes": ["The hull is built from a list of measured and predicted phases of these elements, in the same method. Most of those were relaxed by a learned potential and then loosely by DFT, which in a few left the potential's cell as it was.", "A label such as Cs1 counts that element's sites, in the structure's order.", "Our list of phases has no other structure of this formula, so none was compared.", "The gap in r²SCAN+rVV10 is typically 20 to 30% too narrow, by our tests."], "caution": "Some of these results are doubtful; see the notes after them.", "structure": {"cell": {"a": 7.195, "b": 7.504, "c": 9.127, "alpha": 78.89, "beta": 50.29, "gamma": 71.17}, "sites": [["Cs", "2i", 0.1393, 0.1158, 0.1969], ["Cs", "2i", 0.2093, 0.2845, 0.6777], ["Si", "2i", 0.4817, 0.4614, 0.1449], ["O", "2i", 0.3099, 0.4621, 1.0761], ["S", "2i", 0.2979, 0.6627, 0.3547], ["S", "2i", 0.3654, 0.8112, 0.8142]], "relaxed_in": "r²SCAN+rVV10", "before_relaxation": {"source": "a calculated one from the Open Quantum Materials Database", "space_group": "P-1", "cell": {"a": 7.041, "b": 7.653, "c": 8.47, "alpha": 84.62, "beta": 65.62, "gamma": 64.17}, "sites": [["Cs", "2i", 0.1208, 0.1082, 0.1939], ["Cs", "2i", 0.2853, 0.3073, 0.6604], ["Si", "2i", 0.4459, 0.4576, 0.1513], ["O", "2i", 0.3443, 0.4771, 0.9941], ["S", "2i", 0.2111, 0.6647, 0.3672], ["S", "2i", 0.4143, 0.8288, 0.7869]]}}, "values": {"formation_energy_eV_per_atom": -1.81, "energy_above_hull_meV_per_atom": 33, "cohesive_energy_eV_per_atom": 4.37, "band_gap_eV": 3.8, "gap_is_direct": false, "least_direct_gap_eV": 3.85, "density_g_per_cm3": 3.46, "volume_Å3_per_atom": 29.9, "magnetic_order": "none", "dimensions_of_bonding": 3, "is_polar": false, "nearest_neighbours_Å": {"Si–O": 1.7, "Si–S": 2.07, "Cs–O": 2.95}, "neighbours": {"Cs1": "1 O at 2.95 Å and 5 S at 3.49 to 3.71 Å [1 more S at 4.42 Å]", "Cs2": "1 O at 2.99 Å and 6 S at 3.51 to 3.90 Å", "Si": "2 O at 1.70 and 1.71 Å (88° apart) and 2 S at 2.07 and 2.08 Å [SiO₂S₂, with angles of 88, 111, 112 and 118°]", "O": "2 Si at 1.70 and 1.71 Å (92° apart) and 2 Cs at 2.95 and 2.99 Å", "S1": "1 Si at 2.07 Å and 5 Cs at 3.49 to 3.74 Å", "S2": "1 Si at 2.08 Å and 6 Cs at 3.51 to 3.90 Å"}, "shortest_distances_of_other_pairs_Å": {"Si–Si": 2.45, "Cs–Si": 3.9, "Cs–Cs": 3.95}, "lowest_mixture_of_other_formulas": [{"formula": "Cs6Si2OS6", "space_group": "P2_1/c", "share_of_atoms": 0.625, "formation_energy_eV_per_atom": -1.594, "structure_is_by_analogy": true}, {"formula": "Cs2Si2O3S2", "space_group": "Cmc2_1", "share_of_atoms": 0.375, "formation_energy_eV_per_atom": -2.256, "structure_is_from": "our own calculations"}], "energy_above_that_mixture_meV_per_atom": 33}, "notes_on_the_results": {"notes": ["DFT reaches this structure both by itself and after a learned potential has taken the relaxation's first steps. No distortion of lower symmetry was looked for, except any that an order of spins or orbitals brings, so the crystal may be unstable against one.", "The crystal's relaxation moved far from the starting structure.", "Through its 2 O and 2 S, Si shares an edge with 1 Si. That count leaves out Cs.", "The formation energy is relative to bcc Cs, diamond Si, O₂ molecules and orthorhombic S₈.", "No moments survive from a start with parallel spins.", "The band gap is indirect, from a point near k = (−0.05, 0.47, 0.29) to Γ. The least direct gap lies at Γ. Here k is in the reciprocal axes of the conventional cell."], "on_the_method": {"known_error": "On compounds with a large volume per atom in our tests, it missed measured formation enthalpies by 0.06 eV per atom and volumes by 1.7% on average. Its competing phases and elements may have used any of our builds. Put on one zero, their energies agreed within 0.13 meV per atom in nine of ten, but about one magnetic run in fifty ended in another state."}}, "run_times": {"relaxation_and_ground_state": ["The learned potential PET-MAD, first guess at the structure, which DFT may not use (12 atoms): 15 s on 4 vCPUs (AMD EPYC).", "r²SCAN+rVV10 single point, 3 runs (12 atoms): from 11 s (36 k-points, spin-polarised) to 25 s (120 k-points) on 16 vCPUs (Intel Xeon), summing to 48 s.", "r²SCAN+rVV10 relaxation, 3 runs (12 atoms): from 9 s (18 k-points, 2 steps) to 13 s (18 k-points, 9 steps) on 16 vCPUs (Intel Xeon), summing to 34 s.", "r²SCAN+rVV10 single point with band energies, 3 runs (12 atoms, 36 k-points): from 4 s to 9 s (both of those: bands at 30 k-points) on 16 vCPUs, summing to 22 s.", "Together these used 29 vCPU-minutes."]}}